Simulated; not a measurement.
{"formula": "Ca5Al2Sb6", "space_group": "Pbam", "property": "point defect", "of": {"defect": "N on Sb's site", "site": ["Sb", "4g", 0.1612, 0.8212, 0]}, "method": {"name": "r²SCAN+rVV10 supercell at one k-point, searched from several starting structures in PBEsol, corrected for its size, and set against HSE06's band edges", "program": "VASP 6.6.1, with our DFT code for the band edges and the permittivity, and pydefect 0.10.1 for the correction"}, "notes": ["An electron that might trap itself beside it wasn't sought. Only the nearest neighbours are listed, so longer bonds may be left out."], "caution": "Some of these results are doubtful; see the notes after them.", "structure": {"cell": {"a": 12.033, "b": 14.018, "c": 4.456}, "sites": [["Ca", "2a", 0, 0, 0], ["Ca", "4g", 0.0922, 0.2477, 0], ["Ca", "4g", 0.1742, 0.513, 0], ["Al", "4h", 0.169, 0.7117, 0.5], ["Sb", "4g", 0.1612, 0.8212, 0], ["Sb", "4h", 0.0241, 0.4002, 0.5], ["Sb", "4h", 0.1562, 0.0939, 0.5]], "relaxed_in": "r²SCAN+rVV10", "starting_structure": "a calculated one from the Materials Project"}, "values": {"stable_charges": null, "transition_levels": null, "formation_energy_with_fermi_level_at_valence_band_top_eV": null, "formation_energy_with_fermi_level_in_mid_gap_eV": null}, "ground_state": {"method": "r²SCAN+rVV10", "program": "our DFT code", "energy_above_hull_meV_per_atom": 0, "magnetic_order": "none"}, "notes_on_the_results": {"notes": ["Charges from +2 to −2 were calculated, in a supercell of 78 atoms whose images lie 12.0 Å apart. There, at one mean-value k-point, away from Γ, VASP relaxed 20 defect structures with PBEsol, and then, with r²SCAN+rVV10, the best at each charge that the defect held. A relaxation stops, often at its first step in the second functional, once it is predicted to gain under 4 meV more in the first or 8 meV in the second, and that gain is counted. One that runs out of steps may have up to 50 meV left. The size correction (after Kumagai and Oba) uses a static permittivity of 15.3 to 18.9 by axis, from our DFT code's perturbation theory with r²SCAN. That functional gives this crystal a direct gap of only 0.39 eV, so the permittivity is a rough one, from a coarse k-mesh that avoids the points of high symmetry. Of three sites it is on the one that is lowest at a charge of 0, by 0.62 and 0.66 eV in PBEsol. Its other charges were started only there, and on another site its levels may differ.", "The band edges are HSE06's, by our DFT code, 0.6 eV apart. Aligned by the mean electrostatic potential, HSE06's valence-band top lies 0.15 eV below r²SCAN+rVV10's, and its conduction-band bottom 0.12 eV above r²SCAN+rVV10's, whose gap is 0.36 eV with the supercell's settings. These values leave out spin–orbit coupling, which narrows the ground state's gap by 0.06 eV. Unless it is said below, a deep level stays put while those edges move, so its depth changes by that edge's shift.", "The defect's levels aren't settled, since the search for a trapped hole found only one that is spread over many atoms, whose depth this method can't give.", "What follows is what came out all the same, and none of it is settled. The states that are counted give no level in the gap.", "At a charge of 0, it has 2 Al at 1.89 Å and 3 Ca at 2.48 to 3.25 Å, where Sb had 2 Al at 2.71 Å and 3 Ca at 3.14 to 3.20 Å, and lies 0.7 Å off the site, and one Ca atom has moved 1.1 Å towards the defect's site.", "At a charge of −2 it can rearrange, but the best such structure that was found misses being stable by 0.19 eV where it comes nearest: it has 2 Al at 1.88 Å and 1 Ca at 2.49 Å, where Sb had 2 Al at 2.71 Å and 3 Ca at 3.14 to 3.20 Å (of which 2 Ca are now 3.76 to 4.05 Å away), and lies 0.8 Å off the site, and one Ca atom has moved 1.0 Å towards the defect's site.", "Formation energy, not settled: 3.29 eV with the Fermi level in mid-gap (3.29 eV at the valence-band top and 3.29 eV at the conduction-band bottom), under the conditions of growth that favour the defect most, with chemical potentials, counted from the elements at 0 K, of −2.66 eV for N and −0.01 eV for Sb, in equilibrium with solid AlN from the Materials Project, solid CaSb₂ from the Materials Project and solid Ca₁₄AlSb₁₁ from the Materials Project.", "The remaining notes are on the crystal's structure and ground state.", "The ground state's band edges weren't searched for again with spin–orbit coupling, so its gap with that may be too wide.", "In r²SCAN+rVV10, a gap as narrow as this crystal's is often half the real one, or less."], "on_the_method": {"known_error": "This sort of defect wasn't checked systematically, but donors' levels deeper than 0.1 eV were 0.4 eV from measured ones on average, and anion vacancies' 0.6 eV; formation energies were 0.5 eV off for Schottky and Frenkel pairs, nearly all in halides, and a like calculation of neutral oxygen vacancies was 0.8 eV off."}}, "run_times": {"this_property": ["Our DFT code, r²SCAN single point, 2 runs (26 atoms): 22 s (12 k-points) and 56 s (81 k-points) on 4 vCPUs (Intel Xeon).", "Our DFT code, r²SCAN single point with band energies (26 atoms, 40 k-points, bands at 71 k-points): 4 s on one H100 GPU.", "Our DFT code, r²SCAN single point with band energies, 2 runs (26 atoms, 40 k-points): 28 s (bands at 12 k-points) and 73 s (bands at 7 k-points) on 4 vCPUs.", "Our DFT code, HSE06 single point with band energies (26 atoms, 12 k-points, bands at 2 k-points): 4.8 min on 32 vCPUs (Intel Xeon).", "Our DFT code, r²SCAN single point with band energies (26 atoms, 32 k-points, bands at 4 k-points): 11 s on 16 vCPUs (Intel Xeon).", "Our DFT code, r²SCAN DFPT permittivity and Born charges with their ground state (26 atoms, 12 k-points): 5.2 min on 16 vCPUs (AMD EPYC).", "Our DFT code, r²SCAN DFPT Γ-point phonons with their ground state (26 atoms, 12 k-points): 36 min on 16 vCPUs (Intel Xeon).", "pydefect, finite-size charge corrections, 19 runs: 2 to 4 s each on 4 vCPUs, summing to 53 s.", "Its runs, timed or not, include those on the perfect crystal, and any on an element, but not those behind its hull of competing phases."]}}